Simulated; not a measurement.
{"formula": "ScSi", "space_group": "Cmcm", "property": "surface energy and work function", "of": {"face": "(0 0 1)", "termination": "ScSi, with ScSi at 1.83 Å beneath it as cut"}, "method": {"name": "r²SCAN on a slab", "program": "dft", "known_error": "In our r²SCAN tests, work functions were 0.2 eV too low on average and up to 0.7 (37 faces of 16 crystals), and five elements' mean surface energies within 21% of measurement; compounds' are untested."}, "notes": ["The surface stress is rough: in our test on one face of a metal, it went from 0.8 to 1.9 N/m with the mesh and the thickness.", "The cut breaks 25.3 Sc–Sc (3.30 to 3.66 Å), 20.3 Sc–Si (2.77 Å) and 5.1 Si–Si (2.43 Å) bonds per nm², for the two new faces together.", "The slab is bare and stoichiometric. A learned potential (PET-OMat) chose its cut and starting positions, from which r²SCAN relaxed it. A reconstruction may have been missed, and no other thickness was tried."], "values": {"surface_energy_J_per_m2": 1.46, "work_function_eV": 3.67, "tensile_surface_stress_averaged_over_directions_N_per_m": 2.4, "outer_atoms_move_out_from_slab_middle_A": {"Sc": -0.01, "Si": 0.12}}, "structure": {"cell": {"a": 3.992, "b": 9.892, "c": 3.663}, "sites": [["Sc", "4c", 0, 0.139, 0.25], ["Si", "4c", 0, 0.4193, 0.25]], "relaxed_in": "r²SCAN", "starting_structure": "a calculated one from the Materials Project", "slab": {"atoms": 16, "thickness_A": 14.7, "surface_cell": {"a": 3.99, "b": 5.33, "gamma": 68.0}}}, "ground_state": {"method": "r²SCAN", "program": "dft", "energy_above_hull_meV_per_atom": 0, "magnetic_order": "none"}, "run_times": {"this_property": ["The learned potential PET-OMat, first guess at the structure, which DFT may not use (4 atoms): 9 s on 4 vCPUs (AMD EPYC).", "The learned potential PET-OMat, screening and relaxations of candidate slabs, 3 runs (at most 112 atoms): from 20 s (1 face) to 85 s (13 faces) on 16 vCPUs (AMD EPYC), summing to 2.2 min.", "r²SCAN relaxation in a fixed cell, 3 runs (cell with vacuum): from 30 s (12 atoms, 100 k-points, 4 steps) to 52 s (16 atoms, 70 k-points, 5 steps) on 16 vCPUs (Intel Xeon), summing to 2.0 min.", "r²SCAN single point, 3 runs (cell with vacuum): from 12 s (12 atoms, 210 k-points) to 19 s (16 atoms, 165 k-points) on 16 vCPUs (Intel Xeon), summing to 49 s.", "r²SCAN single point, 3 runs (4 atoms): from 8 s (2,940 k-points) to 14 s (2,970 k-points) on 4 vCPUs (AMD EPYC), summing to 32 s.", "Together these used 82 vCPU-minutes.", "These runs were for 3 cuts of its faces together."]}}